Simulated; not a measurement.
{"formula": "MgZr2Rh2", "space_group": "P4/mbm", "property": "electric field gradients and quadrupole couplings", "method": {"name": "r²SCAN", "program": "dft", "known_error": "In our tests on 74 crystals, 83 quadrupole couplings of various elements lay typically 10% from the measured ones, and within 25% four times in five, though small ones can be far off."}, "notes": ["The gradients are for atoms at rest. Vzz is the tensor's principal value of largest size. A coupling is the size of eQVzz/h, for the isotope's tabulated quadrupole moment Q (Stone, IAEA, INDC(NDS)-0833, 2021)."], "caution": "Some of these results are doubtful; see the notes after them.", "structure": {"cell": {"a": 7.641, "c": 3.204}, "sites": [["Mg", "2a", 0, 0, 0], ["Zr", "4h", 0.1596, 0.6596, 0.5], ["Rh", "4g", 0.3617, 0.8617, 0]], "relaxed_in": "r²SCAN", "starting_structure": "a calculated one from the Alexandria database"}, "values": {"sites": {"Mg": {"Vzz_1e21_V_per_m2": 2.32, "asymmetry": 0.0, "Vzz_axis": "along c (towards a neighbouring Mg)", "isotope": "25Mg", "quadrupole_coupling_size_MHz": 11.2, "highest_NQR_line_MHz": 3.35}, "Zr": {"Vzz_1e21_V_per_m2": 4.97, "asymmetry": 0.83, "isotope": "91Zr", "quadrupole_coupling_size_MHz": 21.1, "highest_NQR_line_MHz": 5.75}, "Rh": {"Vzz_1e21_V_per_m2": 5.35, "asymmetry": 0.55}}}, "ground_state": {"method": "r²SCAN", "program": "dft", "energy_above_hull_meV_per_atom": 28, "magnetic_order": "none"}, "notes_on_the_results": {"notes": ["At Zr and Rh, a coarser mesh of k-points may change the gradient by up to a quarter, or by 0.04 × 10²¹ V/m² where it is small.", "Where the asymmetry is near 1, Vzz's sign and axis say little."]}, "run_times": {"this_property": ["r²SCAN single point with electric field gradients (10 atoms, 2,106 k-points): 14 s on 16 vCPUs (AMD EPYC).", "r²SCAN single point with electric field gradients (10 atoms, 980 k-points): 29 s on 4 vCPUs (AMD EPYC).", "Together these used 5.7 vCPU-minutes."]}}